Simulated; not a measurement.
{"series": "A free film of ZrO2 with faces that come from the fluorite cube's {100}, 4 layers of cations thick, at its crystal's own lattice, with 2 × (O replaced by 2 F) on each face of the cell", "what_changes": "the phase and its face", "about": "These values are gathered from the members' own records, and the series may have further members that aren't given here. A pair of members is compared in the methods that have both. The methods disagree on it if two put it in opposite orders, each by more than any stated margin, and it's otherwise too close to tell if one is within that margin. Signs are counted likewise. A percentage is null where the mean size is within the margin. Agreement between methods doesn't show that they're right.", "quantities": [{"quantity": "the mean surface energy of its two faces, against free HF and H2O at 0 K, in J/m²", "methods_and_checks": ["Single points, in VASP unless another code is named, on r²SCAN+rVV10 structures that the learned potential PET-MAD searched, at 0 K with static nuclei. One-shot HSE06 is HSE06's energy and levels on r²SCAN+rVV10's orbitals, without self-consistency. It hasn't been checked against measurements. A search with twice the effort, from another seed, found a lower form, by over 0.02 J/m², in 3 of 34 films with an ending or moved ions that keep their phase. The largest gain was 0.09 J/m², or 8% of their mean surface energy. The records give the forms so found, but a film with no such start may have missed as much."], "members": [{"member": "monoclinic (P2₁/c), (001)", "r²SCAN+rVV10": -0.977, "r²SCAN": -1.1, "PBEsol": -0.913, "LDA": -1.04, "one-shot HSE06": -0.969, "HSE06": -0.975}, {"member": "polar orthorhombic (Pca2₁), (001)", "note": "It has left its phase, as it was cut."}, {"member": "polar orthorhombic (Pca2₁), (010)", "note": "It lies on another cut of the crystal than the one that breaks the fewest bonds, on which it ended higher or left its phase. Like films may lie on either cut, and a difference between them can be mainly due to that. The bare film that its change counts from lies on another cut of the crystal, so that change includes rearranging the film from one cut to the other. The bare film that its change counts from is only metastable, 0.32 J/m² over one that has left the phase, in r²SCAN+rVV10.", "r²SCAN+rVV10": -1.312, "r²SCAN": -1.448, "PBEsol": -1.201, "LDA": -1.357, "one-shot HSE06": -1.306, "HSE06": -1.311}, {"member": "polar orthorhombic (Pca2₁), (100)", "note": "The bare film that its change counts from is only metastable, 0.44 J/m² over one that has left the phase, in r²SCAN+rVV10.", "r²SCAN+rVV10": -1.099, "r²SCAN": -1.237, "PBEsol": -1.034, "LDA": -1.159, "one-shot HSE06": -1.098, "HSE06": -1.105}, {"member": "tetragonal (P4₂/nmc), (001)", "note": "It has left its phase, as it was cut, and its middle fits the polar orthorhombic (Pca2₁) crystal."}, {"member": "tetragonal (P4₂/nmc), (110)", "note": "It has left its phase, as it was cut."}], "agreement": {"margin": 0.02, "all methods": {"on_each_member's_sign": {"agree": 3, "disagree": 0}, "on_each_pair's_order": {"agree": 3, "disagree": 0}}, "r²SCAN against r²SCAN+rVV10": {"on_each_member's_sign": {"agree": 3, "disagree": 0}, "on_each_pair's_order": {"agree": 3, "disagree": 0}, "mean_difference": -0.132, "mean_absolute_difference_as_percent_of_the_mean_size": 11.7, "mean_absolute_difference_in_changes_between_members_as_percent_of_their_mean_size": 4.5}, "PBEsol against r²SCAN+rVV10": {"on_each_member's_sign": {"agree": 3, "disagree": 0}, "on_each_pair's_order": {"agree": 3, "disagree": 0}, "mean_difference": 0.08, "mean_absolute_difference_as_percent_of_the_mean_size": 7.1, "mean_absolute_difference_in_changes_between_members_as_percent_of_their_mean_size": 14.0}, "LDA against r²SCAN+rVV10": {"on_each_member's_sign": {"agree": 3, "disagree": 0}, "on_each_pair's_order": {"agree": 3, "disagree": 0}, "mean_difference": -0.056, "mean_absolute_difference_as_percent_of_the_mean_size": 5.0, "mean_absolute_difference_in_changes_between_members_as_percent_of_their_mean_size": 5.4}, "one-shot HSE06 against r²SCAN+rVV10": {"on_each_member's_sign": {"agree": 3, "disagree": 0}, "on_each_pair's_order": {"agree": 3, "disagree": 0}, "mean_difference": 0.005, "mean_absolute_difference_as_percent_of_the_mean_size": 0.4, "mean_absolute_difference_in_changes_between_members_as_percent_of_their_mean_size": 2.1}, "HSE06 against r²SCAN+rVV10": {"on_each_member's_sign": {"agree": 3, "disagree": 0}, "on_each_pair's_order": {"agree": 3, "disagree": 0}, "mean_difference": -0.001, "mean_absolute_difference_as_percent_of_the_mean_size": 0.3, "mean_absolute_difference_in_changes_between_members_as_percent_of_their_mean_size": 2.4}}}, {"quantity": "the film's energy over the compound's usual crystal, against free HF and H2O at 0 K, in meV per cation", "methods_and_checks": ["Single points, in VASP unless another code is named, on r²SCAN+rVV10 structures that the learned potential PET-MAD searched, at 0 K with static nuclei. One-shot HSE06 is HSE06's energy and levels on r²SCAN+rVV10's orbitals, without self-consistency. It hasn't been checked against measurements. A search with twice the effort, from another seed, found a lower form, by over 0.02 J/m², in 3 of 34 films with an ending or moved ions that keep their phase. The largest gain was 0.09 J/m², or 8% of their mean surface energy. The records give the forms so found, but a film with no such start may have missed as much."], "members": [{"member": "monoclinic (P2₁/c), (001)", "r²SCAN+rVV10": -409.2, "r²SCAN": -460.7, "PBEsol": -382.6, "LDA": -435.7, "one-shot HSE06": -406.0, "HSE06": -408.3}, {"member": "polar orthorhombic (Pca2₁), (001)", "note": "It has left its phase, as it was cut.", "r²SCAN+rVV10": -560.9, "r²SCAN": -610.4, "PBEsol": -518.0, "LDA": -601.9, "one-shot HSE06": -563.4, "HSE06": -565.3}, {"member": "polar orthorhombic (Pca2₁), (010)", "note": "It lies on another cut of the crystal than the one that breaks the fewest bonds, on which it ended higher or left its phase. Like films may lie on either cut, and a difference between them can be mainly due to that. The bare film that its change counts from lies on another cut of the crystal, so that change includes rearranging the film from one cut to the other. The bare film that its change counts from is only metastable, 0.32 J/m² over one that has left the phase, in r²SCAN+rVV10.", "r²SCAN+rVV10": -514.1, "r²SCAN": -555.8, "PBEsol": -450.3, "LDA": -527.6, "one-shot HSE06": -484.1, "HSE06": -485.8}, {"member": "polar orthorhombic (Pca2₁), (100)", "note": "The bare film that its change counts from is only metastable, 0.44 J/m² over one that has left the phase, in r²SCAN+rVV10.", "r²SCAN+rVV10": -406.7, "r²SCAN": -446.9, "PBEsol": -362.9, "LDA": -425.5, "one-shot HSE06": -378.7, "HSE06": -381.0}, {"member": "tetragonal (P4₂/nmc), (001)", "note": "It has left its phase, as it was cut, and its middle fits the polar orthorhombic (Pca2₁) crystal.", "r²SCAN+rVV10": -472.1, "r²SCAN": -505.0, "PBEsol": -416.2, "LDA": -521.4, "one-shot HSE06": -437.2, "HSE06": -439.1}, {"member": "tetragonal (P4₂/nmc), (110)", "note": "It has left its phase, as it was cut.", "r²SCAN+rVV10": -540.7, "r²SCAN": -588.2, "PBEsol": -502.5, "LDA": -595.0, "one-shot HSE06": -544.2, "HSE06": -546.1}], "agreement": {"margin": 3.0, "all methods": {"on_each_member's_sign": {"agree": 6, "disagree": 0}, "on_each_pair's_order": {"agree": 14, "disagree": 0, "too_close_to_tell": 1}}, "r²SCAN against r²SCAN+rVV10": {"on_each_member's_sign": {"agree": 6, "disagree": 0}, "on_each_pair's_order": {"agree": 14, "disagree": 0, "too_close_to_tell": 1}, "mean_difference": -43.9, "mean_absolute_difference_as_percent_of_the_mean_size": 9.1, "mean_absolute_difference_in_changes_between_members_as_percent_of_their_mean_size": 10.5}, "PBEsol against r²SCAN+rVV10": {"on_each_member's_sign": {"agree": 6, "disagree": 0}, "on_each_pair's_order": {"agree": 14, "disagree": 0, "too_close_to_tell": 1}, "mean_difference": 45.2, "mean_absolute_difference_as_percent_of_the_mean_size": 9.3, "mean_absolute_difference_in_changes_between_members_as_percent_of_their_mean_size": 19.9}, "LDA against r²SCAN+rVV10": {"on_each_member's_sign": {"agree": 6, "disagree": 0}, "on_each_pair's_order": {"agree": 14, "disagree": 0, "too_close_to_tell": 1}, "mean_difference": -33.9, "mean_absolute_difference_as_percent_of_the_mean_size": 7.0, "mean_absolute_difference_in_changes_between_members_as_percent_of_their_mean_size": 25.7}, "one-shot HSE06 against r²SCAN+rVV10": {"on_each_member's_sign": {"agree": 6, "disagree": 0}, "on_each_pair's_order": {"agree": 14, "disagree": 0, "too_close_to_tell": 1}, "mean_difference": 15.0, "mean_absolute_difference_as_percent_of_the_mean_size": 3.5, "mean_absolute_difference_in_changes_between_members_as_percent_of_their_mean_size": 26.0}, "HSE06 against r²SCAN+rVV10": {"on_each_member's_sign": {"agree": 6, "disagree": 0}, "on_each_pair's_order": {"agree": 14, "disagree": 0, "too_close_to_tell": 1}, "mean_difference": 13.0, "mean_absolute_difference_as_percent_of_the_mean_size": 3.4, "mean_absolute_difference_in_changes_between_members_as_percent_of_their_mean_size": 26.1}}}, {"quantity": "the film's gap, in eV", "methods_and_checks": ["Single points, in VASP unless another code is named, on r²SCAN+rVV10 structures that the learned potential PET-MAD searched, at 0 K with static nuclei. One-shot HSE06 is HSE06's energy and levels on r²SCAN+rVV10's orbitals, without self-consistency. The crystals' ionisation energies in HSE06, one-shot or self-consistent, against 9 from photoemission on oxides and GaN: 7% off on average (our mark is 10%), and 3 are too large in size; the changes between them are 71% off (mark 50%), and 24 of 27 go the right way. This missed our marks. A search with twice the effort, from another seed, found a lower form, by over 0.02 J/m², in 3 of 34 films with an ending or moved ions that keep their phase. The largest gain was 0.09 J/m², or 8% of their mean surface energy. The records give the forms so found, but a film with no such start may have missed as much. One-shot gaps are wider than self-consistent ones by 10% in TiO2, 32% in CeO2, and within 5% of them in our other compounds that had both."], "members": [{"member": "monoclinic (P2₁/c), (001)", "r²SCAN+rVV10": 4.47, "one-shot HSE06": 5.7, "HSE06": 5.6}, {"member": "polar orthorhombic (Pca2₁), (001)", "note": "It has left its phase, as it was cut.", "r²SCAN+rVV10": 4.55, "one-shot HSE06": 5.77, "HSE06": 5.68}, {"member": "polar orthorhombic (Pca2₁), (010)", "note": "It lies on another cut of the crystal than the one that breaks the fewest bonds, on which it ended higher or left its phase. Like films may lie on either cut, and a difference between them can be mainly due to that. The bare film that its change counts from lies on another cut of the crystal, so that change includes rearranging the film from one cut to the other. The bare film that its change counts from is only metastable, 0.32 J/m² over one that has left the phase, in r²SCAN+rVV10.", "r²SCAN+rVV10": 4.53, "one-shot HSE06": 5.81, "HSE06": 5.7}, {"member": "polar orthorhombic (Pca2₁), (100)", "note": "The bare film that its change counts from is only metastable, 0.44 J/m² over one that has left the phase, in r²SCAN+rVV10.", "r²SCAN+rVV10": 4.63, "one-shot HSE06": 5.87, "HSE06": 5.78}, {"member": "tetragonal (P4₂/nmc), (001)", "note": "It has left its phase, as it was cut, and its middle fits the polar orthorhombic (Pca2₁) crystal.", "r²SCAN+rVV10": 4.38, "one-shot HSE06": 5.63, "HSE06": 5.55}, {"member": "tetragonal (P4₂/nmc), (110)", "note": "It has left its phase, as it was cut.", "r²SCAN+rVV10": 4.43, "one-shot HSE06": 5.64, "HSE06": 5.55}], "agreement": {"margin": 0.05, "all methods": {"on_each_member's_sign": {"agree": 6, "disagree": 0}, "on_each_pair's_order": {"agree": 11, "disagree": 0, "too_close_to_tell": 4}}, "one-shot HSE06 against r²SCAN+rVV10": {"on_each_member's_sign": {"agree": 6, "disagree": 0}, "on_each_pair's_order": {"agree": 12, "disagree": 0, "too_close_to_tell": 3}, "mean_difference": 1.24, "mean_absolute_difference_as_percent_of_the_mean_size": 27.5, "mean_absolute_difference_in_changes_between_members_as_percent_of_their_mean_size": 26.9}, "HSE06 against r²SCAN+rVV10": {"on_each_member's_sign": {"agree": 6, "disagree": 0}, "on_each_pair's_order": {"agree": 11, "disagree": 0, "too_close_to_tell": 4}, "mean_difference": 1.15, "mean_absolute_difference_as_percent_of_the_mean_size": 25.5, "mean_absolute_difference_in_changes_between_members_as_percent_of_their_mean_size": 23.4}}}, {"quantity": "the crystal's ionisation energy through the film's faces, as their mean, in eV", "methods_and_checks": ["Single points, in VASP unless another code is named, on r²SCAN+rVV10 structures that the learned potential PET-MAD searched, at 0 K with static nuclei. One-shot HSE06 is HSE06's energy and levels on r²SCAN+rVV10's orbitals, without self-consistency. The crystals' ionisation energies in HSE06, one-shot or self-consistent, against 9 from photoemission on oxides and GaN: 7% off on average (our mark is 10%), and 3 are too large in size; the changes between them are 71% off (mark 50%), and 24 of 27 go the right way. This missed our marks. A search with twice the effort, from another seed, found a lower form, by over 0.02 J/m², in 3 of 34 films with an ending or moved ions that keep their phase. The largest gain was 0.09 J/m², or 8% of their mean surface energy. The records give the forms so found, but a film with no such start may have missed as much. One-shot gaps are wider than self-consistent ones by 10% in TiO2, 32% in CeO2, and within 5% of them in our other compounds that had both."], "members": [{"member": "monoclinic (P2₁/c), (001)", "r²SCAN+rVV10": 9.35, "one-shot HSE06": 10.08, "HSE06": 10.19}, {"member": "polar orthorhombic (Pca2₁), (001)", "note": "It has left its phase, as it was cut."}, {"member": "polar orthorhombic (Pca2₁), (010)", "note": "It lies on another cut of the crystal than the one that breaks the fewest bonds, on which it ended higher or left its phase. Like films may lie on either cut, and a difference between them can be mainly due to that. The bare film that its change counts from lies on another cut of the crystal, so that change includes rearranging the film from one cut to the other. The bare film that its change counts from is only metastable, 0.32 J/m² over one that has left the phase, in r²SCAN+rVV10.", "r²SCAN+rVV10": 8.16, "one-shot HSE06": 8.91, "HSE06": 8.96}, {"member": "polar orthorhombic (Pca2₁), (100)", "note": "The bare film that its change counts from is only metastable, 0.44 J/m² over one that has left the phase, in r²SCAN+rVV10.", "r²SCAN+rVV10": 9.39, "one-shot HSE06": 10.13, "HSE06": 10.26}, {"member": "tetragonal (P4₂/nmc), (001)", "note": "It has left its phase, as it was cut, and its middle fits the polar orthorhombic (Pca2₁) crystal."}, {"member": "tetragonal (P4₂/nmc), (110)", "note": "It has left its phase, as it was cut."}], "agreement": {"margin": 0.05, "all methods": {"on_each_member's_sign": {"agree": 3, "disagree": 0}, "on_each_pair's_order": {"agree": 2, "disagree": 0, "too_close_to_tell": 1}}, "one-shot HSE06 against r²SCAN+rVV10": {"on_each_member's_sign": {"agree": 3, "disagree": 0}, "on_each_pair's_order": {"agree": 2, "disagree": 0, "too_close_to_tell": 1}, "mean_difference": 0.74, "mean_absolute_difference_as_percent_of_the_mean_size": 8.3, "mean_absolute_difference_in_changes_between_members_as_percent_of_their_mean_size": 1.6}, "HSE06 against r²SCAN+rVV10": {"on_each_member's_sign": {"agree": 3, "disagree": 0}, "on_each_pair's_order": {"agree": 2, "disagree": 0, "too_close_to_tell": 1}, "mean_difference": 0.837, "mean_absolute_difference_as_percent_of_the_mean_size": 9.3, "mean_absolute_difference_in_changes_between_members_as_percent_of_their_mean_size": 5.7}}}, {"quantity": "the energy of the change from the bare film, against free HF and H2O at 0 K, in eV for each (O replaced by 2 F)", "methods_and_checks": ["Single points, in VASP unless another code is named, on r²SCAN+rVV10 structures that the learned potential PET-MAD searched, at 0 K with static nuclei. One-shot HSE06 is HSE06's energy and levels on r²SCAN+rVV10's orbitals, without self-consistency. It hasn't been checked against measurements. A search with twice the effort, from another seed, found a lower form, by over 0.02 J/m², in 3 of 34 films with an ending or moved ions that keep their phase. The largest gain was 0.09 J/m², or 8% of their mean surface energy. The records give the forms so found, but a film with no such start may have missed as much."], "members": [{"member": "monoclinic (P2₁/c), (001)", "r²SCAN+rVV10": -2.32, "r²SCAN": -2.222, "PBEsol": -2.04, "LDA": -2.391, "one-shot HSE06": -2.026, "HSE06": -2.032}, {"member": "polar orthorhombic (Pca2₁), (010)", "note": "It lies on another cut of the crystal than the one that breaks the fewest bonds, on which it ended higher or left its phase. Like films may lie on either cut, and a difference between them can be mainly due to that. The bare film that its change counts from lies on another cut of the crystal, so that change includes rearranging the film from one cut to the other. The bare film that its change counts from is only metastable, 0.32 J/m² over one that has left the phase, in r²SCAN+rVV10.", "r²SCAN+rVV10": -2.832, "r²SCAN": -2.755, "PBEsol": -2.42, "LDA": -2.734, "one-shot HSE06": -2.539, "HSE06": -2.54}, {"member": "polar orthorhombic (Pca2₁), (100)", "note": "The bare film that its change counts from is only metastable, 0.44 J/m² over one that has left the phase, in r²SCAN+rVV10.", "r²SCAN+rVV10": -2.599, "r²SCAN": -2.509, "PBEsol": -2.258, "LDA": -2.566, "one-shot HSE06": -2.292, "HSE06": -2.295}, {"member": "tetragonal (P4₂/nmc), (001)", "note": "It has left its phase, as it was cut, and its middle fits the polar orthorhombic (Pca2₁) crystal.", "r²SCAN+rVV10": -2.38, "r²SCAN": -2.274, "PBEsol": -2.069, "LDA": -2.479, "one-shot HSE06": -2.079, "HSE06": -2.084}, {"member": "tetragonal (P4₂/nmc), (110)", "note": "It has left its phase, as it was cut.", "r²SCAN+rVV10": -3.147, "r²SCAN": -3.068, "PBEsol": -2.839, "LDA": -3.239, "one-shot HSE06": -2.938, "HSE06": -2.939}], "agreement": {"margin": 0.03, "all methods": {"on_each_member's_sign": {"agree": 5, "disagree": 0}, "on_each_pair's_order": {"agree": 9, "disagree": 0, "too_close_to_tell": 1}}, "r²SCAN against r²SCAN+rVV10": {"on_each_member's_sign": {"agree": 5, "disagree": 0}, "on_each_pair's_order": {"agree": 10, "disagree": 0}, "mean_difference": 0.09, "mean_absolute_difference_as_percent_of_the_mean_size": 3.4, "mean_absolute_difference_in_changes_between_members_as_percent_of_their_mean_size": 3.7}, "PBEsol against r²SCAN+rVV10": {"on_each_member's_sign": {"agree": 5, "disagree": 0}, "on_each_pair's_order": {"agree": 9, "disagree": 0, "too_close_to_tell": 1}, "mean_difference": 0.33, "mean_absolute_difference_as_percent_of_the_mean_size": 12.4, "mean_absolute_difference_in_changes_between_members_as_percent_of_their_mean_size": 14.1}, "LDA against r²SCAN+rVV10": {"on_each_member's_sign": {"agree": 5, "disagree": 0}, "on_each_pair's_order": {"agree": 10, "disagree": 0}, "mean_difference": -0.0262, "mean_absolute_difference_as_percent_of_the_mean_size": 3.0, "mean_absolute_difference_in_changes_between_members_as_percent_of_their_mean_size": 24.6}, "one-shot HSE06 against r²SCAN+rVV10": {"on_each_member's_sign": {"agree": 5, "disagree": 0}, "on_each_pair's_order": {"agree": 10, "disagree": 0}, "mean_difference": 0.281, "mean_absolute_difference_as_percent_of_the_mean_size": 10.6, "mean_absolute_difference_in_changes_between_members_as_percent_of_their_mean_size": 9.7}, "HSE06 against r²SCAN+rVV10": {"on_each_member's_sign": {"agree": 5, "disagree": 0}, "on_each_pair's_order": {"agree": 10, "disagree": 0}, "mean_difference": 0.278, "mean_absolute_difference_as_percent_of_the_mean_size": 10.5, "mean_absolute_difference_in_changes_between_members_as_percent_of_their_mean_size": 9.5}}}, {"quantity": "the mean surface stress, in N/m", "methods_and_checks": ["Single points, in VASP unless another code is named, on r²SCAN+rVV10 structures that the learned potential PET-MAD searched, at 0 K with static nuclei. One-shot HSE06 is HSE06's energy and levels on r²SCAN+rVV10's orbitals, without self-consistency. It hasn't been checked against measurements. A search with twice the effort, from another seed, found a lower form, by over 0.02 J/m², in 3 of 34 films with an ending or moved ions that keep their phase. The largest gain was 0.09 J/m², or 8% of their mean surface energy. The records give the forms so found, but a film with no such start may have missed as much."], "members": [{"member": "monoclinic (P2₁/c), (001)", "r²SCAN+rVV10": -0.3}, {"member": "polar orthorhombic (Pca2₁), (001)", "note": "It has left its phase, as it was cut."}, {"member": "polar orthorhombic (Pca2₁), (010)", "note": "It lies on another cut of the crystal than the one that breaks the fewest bonds, on which it ended higher or left its phase. Like films may lie on either cut, and a difference between them can be mainly due to that. The bare film that its change counts from lies on another cut of the crystal, so that change includes rearranging the film from one cut to the other. The bare film that its change counts from is only metastable, 0.32 J/m² over one that has left the phase, in r²SCAN+rVV10.", "r²SCAN+rVV10": 0.61}, {"member": "polar orthorhombic (Pca2₁), (100)", "note": "The bare film that its change counts from is only metastable, 0.44 J/m² over one that has left the phase, in r²SCAN+rVV10.", "r²SCAN+rVV10": -0.02}, {"member": "tetragonal (P4₂/nmc), (001)", "note": "It has left its phase, as it was cut, and its middle fits the polar orthorhombic (Pca2₁) crystal."}, {"member": "tetragonal (P4₂/nmc), (110)", "note": "It has left its phase, as it was cut."}]}, {"quantity": "the polar shift in the film's middle, as a percentage of the crystal's", "methods_and_checks": ["Single points, in VASP unless another code is named, on r²SCAN+rVV10 structures that the learned potential PET-MAD searched, at 0 K with static nuclei. One-shot HSE06 is HSE06's energy and levels on r²SCAN+rVV10's orbitals, without self-consistency. It hasn't been checked against measurements. A search with twice the effort, from another seed, found a lower form, by over 0.02 J/m², in 3 of 34 films with an ending or moved ions that keep their phase. The largest gain was 0.09 J/m², or 8% of their mean surface energy. The records give the forms so found, but a film with no such start may have missed as much."], "members": [{"member": "polar orthorhombic (Pca2₁), (001)", "note": "It has left its phase, as it was cut."}, {"member": "polar orthorhombic (Pca2₁), (010)", "note": "It lies on another cut of the crystal than the one that breaks the fewest bonds, on which it ended higher or left its phase. Like films may lie on either cut, and a difference between them can be mainly due to that. The bare film that its change counts from lies on another cut of the crystal, so that change includes rearranging the film from one cut to the other. The bare film that its change counts from is only metastable, 0.32 J/m² over one that has left the phase, in r²SCAN+rVV10.", "r²SCAN+rVV10": 92.0}, {"member": "polar orthorhombic (Pca2₁), (100)", "note": "The bare film that its change counts from is only metastable, 0.44 J/m² over one that has left the phase, in r²SCAN+rVV10.", "r²SCAN+rVV10": 103.0}]}]}